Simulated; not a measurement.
{"formula": "Hf7Sb2As2", "space_group": "Imm2", "property": "orbital make-up of the electronic states", "method": {"name": "r²SCAN, with Löwdin's projections of the states", "program": "our DFT code", "known_error": "In our tests on 61 crystals, our DFT code and VASP agreed within 0.05 eV on a centre and 1 point on a share nine times in ten, but another choice of orbitals often changes a share by 10 to 60% of itself, and typically moves a centre by 0.1 eV, or by 0.3 for an early metal's d and 0.7 for a metal's p."}, "notes": ["Our DFT code projects the states on free atoms' orbitals, made orthogonal by Löwdin's method, and our own script averages over energy, so counts and shares are approximate.", "A shell's centre is the mean energy of the middle 80% of its filled states, over all its element's atoms, and its marks are the means around their 10% and 90% points. Its count includes its share of the bonds, so a formally empty shell has one too.", "Energies are from the Fermi level, and states are counted down to −17 eV. A shell may have gaps between its marks, so its centre is a mean and needn't be a level. Weight in a distant band can pull a mark far out, and the centre too.", "Densities of states are of both spins, and are converged to about 5%, except beside narrow peaks and in dips. Those at the Fermi level are averaged over about 0.1 eV, so beside a steep edge they take in its tail.", "The rest of the states lies in shells that aren't named, such as most elements' outer s, or in no orbital, as between the atoms. Most metals' empty p shells aren't projected on, so their neighbours' counts and shares take in part of that weight.", "These states are calculated without spin–orbit coupling, which would split Hf 5d and Sb 5p."], "structure": {"cell": {"a": 3.655, "b": 14.762, "c": 8.522}, "sites": [["Hf", "2a", 0, 0, 0], ["Hf", "4d", 0, 0.1242, 0.411], ["Hf", "4d", 0, 0.3241, 0.6203], ["Hf", "4d", 0, 0.3446, 0.2295], ["Sb", "2a", 0, 0, 0.6677], ["Sb", "2b", 0, 0.5, 0.7683], ["As", "4d", 0, 0.2421, 0.92]], "relaxed_in": "r²SCAN", "starting_structure": "a calculated one from the Alexandria database"}, "values": {"filled_shells": {"Hf 5d": {"electrons_per_atom": 3.2, "centre_eV": -2.07, "lower_mark_eV": -6.6, "upper_mark_eV": -0.4}, "Sb 5s": {"electrons_per_atom": 1.4, "centre_eV": -10.26, "lower_mark_eV": -11.1, "upper_mark_eV": -7.4}, "Sb 5p": {"electrons_per_atom": 3.6, "centre_eV": -3.56, "lower_mark_eV": -5.7, "upper_mark_eV": -1.3}, "As 4s": {"electrons_per_atom": 1.4, "centre_eV": -12.23, "lower_mark_eV": -12.8, "upper_mark_eV": -9.7}, "As 4p": {"electrons_per_atom": 3.6, "centre_eV": -4.37, "lower_mark_eV": -6.0, "upper_mark_eV": -2.6}}, "states_at_the_fermi_level_per_eV_per_atom": 0.64, "mean_states_per_eV_per_atom_in_ranges_from_the_fermi_level": {"−1.5 to 0 eV": 0.88, "−0.3 to 0 eV": 0.64, "0 to 0.3 eV": 0.5, "0 to 1.5 eV": 0.48}, "shares_at_the_fermi_level_percent": {"Hf 5d": 85, "Sb 5p": 4, "As 4p": 3, "the rest": 8}, "states_at_the_fermi_level_per_eV_per_atom_of_its_element": {"Hf 5d": 0.85, "Sb 5s": 0.011, "Sb 5p": 0.12, "As 4s": 0.01, "As 4p": 0.1}}, "ground_state": {"method": "r²SCAN", "program": "our DFT code", "energy_above_hull_meV_per_atom": 67, "magnetic_order": "none"}, "notes_on_the_results": {"notes": ["Within 1.5 eV of the Fermi level the density of states, per eV and atom and averaged over about 0.1 eV, is highest (1.17) at −1.15 eV. It stays above half of that from −1.68 to +0.08 eV, which reaches beyond those 1.5 eV. Within 1.5 eV of the Fermi level it is lowest (0.34) at +0.45 eV."]}, "run_times": {"this_property": ["Our DFT code, r²SCAN single point with density of states (11 atoms, 10×10×10 k-mesh, 19×19×19 k-mesh for the density of states): 13 min on 16 vCPUs (Intel Xeon)."]}}